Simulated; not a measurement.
{"material": "amorphous Hf₀.₉In₀.₁O₁.₉₅ on GaN", "family": "amorphous insulators on GaN and silicon carbide", "design": {"channel": "GaN", "host": "Hf", "guest": "In", "share": 0.1, "nitrogen": 0}, "what": "one cell of amorphous Hf₀.₉In₀.₁O₁.₉₅", "formula": "Hf32In4O70", "method": "Quenched from the melt with the learned potential PET-MAD, which also gave the vibrations, and relaxed with its cell in r²SCAN (our DFT code). The gap with vibrations is from one snapshot, so its difference from the gap at rest is noisy. A gap is at Γ. It passes over one filled level for every 20 anions, and up to as many empty ones that are spread over fewer than ten atoms. The optical permittivity is from r²SCAN in VASP.", "check_against_measurements": {"summary": "Barriers for holes were compared with 18 photoemission values from three groups, mostly of simple oxides on GaN. A change of insulator within one group's values was 0.63 eV off, against 1.03 eV for predicting no change, but among the metal oxides alone it was hardly better than predicting no change. Barriers for electrons failed the same check (1.6 eV off, no better than no change), and oxynitrides, the interface's own dipole and the other properties are unchecked.", "properties": {"barrier for holes": {"bar": "missed, with an error in a change of 0.63 eV, where 0.5 was allowed and predicting no change gives 1.03", "least_change_taken_as_resolved": "0.65 eV"}}, "failed": {"barrier for electrons": "an error in a change of 1.63 eV, against a bar of 0.50 and 1.60 for predicting no change"}}, "known_limit": "Against 12 measured cases on GaN and SiC, ten of this method's conduction edges were within about 0.8 eV, as often high as low. MgO's was about 3 eV too low, and that of an oxide of Al and Ti 1.5 eV too high. So a change in the barrier for electrons between insulators was no better than predicting none.", "caveats": ["By our own rule, a cell is partly crystallised if its cations' strongest Bragg peak is over half a perfect crystal's. Glassy ones have 0.15 to 0.4 of it, and some lie between.", "The hybrid's gaps of these glasses can miss those of real films by about 2 eV either way. Silica's is 9.9 eV against a measured 8.9 (Afanas'ev and Stesmans, 2000), and MgO's barriers on GaN are 2.3 eV for holes and 0.1 for electrons, against a measured 1.2 and 2.8 (Supardan and colleagues, 2019)."], "quench_ps": 14.1, "partly_crystallised": false, "density_g_cm3": 8.81, "optical_permittivity_zz": 4.188, "gap_ev": {"r2scan": 4.06, "hse06": 5.114, "dielectric_dependent_pbe0": 5.759, "dielectric_dependent_pbe0_with_vibrations": 5.606}, "cations": {"Hf": {"anions_around": 6.594, "median_bond_angstrom": 2.115}, "In": {"anions_around": 5.25, "median_bond_angstrom": 2.153}}, "largest_force_left_ev_angstrom": 0.024, "structure_from_learned_potential": {"lattice_angstrom": [[11.134, 0.0, 0.0], [0.0, 11.134, 0.0], [0.0, 0.0, 11.134]], "sites_fractional": [["O", 0.0696, 0.5553, 0.3157], ["O", 0.2222, 0.7571, 0.324], ["O", 0.9691, 0.3284, 0.4259], ["O", 0.4703, 0.0157, 0.2973], ["O", 0.7789, 0.8892, 0.2508], ["O", 0.6074, 0.4695, 0.8268], ["In", 0.6533, 0.5441, 0.2398], ["In", 0.6318, 0.9281, 0.7412], ["Hf", 0.7883, 0.9692, 0.4196], ["O", 0.8378, 0.0425, 0.0671], ["Hf", 0.1458, 0.399, 0.4202], ["O", 0.7173, 0.461, 0.0854], ["O", 0.3809, 0.1553, 0.9835], ["Hf", 0.7403, 0.5499, 0.727], ["Hf", 0.1998, 0.131, 0.008], ["O", 0.8893, 0.9811, 0.5697], ["Hf", 0.9515, 0.9358, 0.1914], ["O", 0.7744, 0.035, 0.8164], ["O", 0.4392, 0.6438, 0.8696], ["O", 0.2796, 0.5797, 0.1729], ["Hf", 0.7864, 0.2585, 0.3739], ["Hf", 0.5901, 0.8579, 0.2268], ["Hf", 0.9627, 0.4518, 0.1965], ["O", 0.0456, 0.8393, 0.0685], ["O", 0.1551, 0.0273, 0.6126], ["O", 0.1891, 0.9914, 0.8993], ["Hf", 0.942, 0.6412, 0.4272], ["O", 0.4507, 0.4581, 0.0332], ["O", 0.8365, 0.5457, 0.3017], ["O", 0.4074, 0.0643, 0.6569], ["Hf", 0.947, 0.3742, 0.6167], ["O", 0.3103, 0.6902, 0.5355], ["O", 0.8785, 0.2865, 0.2101], ["O", 0.5137, 0.8605, 0.6072], ["In", 0.0673, 0.1595, 0.3075], ["O", 0.224, 0.333, 0.9903], ["Hf", 0.2105, 0.3546, 0.7993], ["O", 0.237, 0.1761, 0.7721], ["O", 0.6173, 0.8949, 0.4155], ["Hf", 0.9092, 0.8351, 0.6562], ["O", 0.8304, 0.6141, 0.862], ["O", 0.1671, 0.3171, 0.6045], ["O", 0.5873, 0.6162, 0.6493], ["Hf", 0.1448, 0.8156, 0.9069], ["Hf", 0.7597, 0.1956, 0.7184], ["Hf", 0.1711, 0.6442, 0.6508], ["Hf", 0.4578, 0.122, 0.1521], ["O", 0.2371, 0.7923, 0.7464], ["O", 0.5835, 0.702, 0.1226], ["O", 0.6022, 0.2236, 0.8151], ["Hf", 0.2874, 0.9292, 0.2963], ["O", 0.4761, 0.4373, 0.5661], ["Hf", 0.4549, 0.5102, 0.7325], ["Hf", 0.0632, 0.0715, 0.7606], ["O", 0.3969, 0.3391, 0.7887], ["O", 0.2872, 0.043, 0.151], ["O", 0.6485, 0.3702, 0.3509], ["O", 0.0468, 0.1809, 0.911], ["O", 0.6542, 0.071, 0.6124], ["O", 0.3299, 0.9818, 0.4638], ["O", 0.3986, 0.275, 0.2326], ["O", 0.4161, 0.7965, 0.2472], ["Hf", 0.3089, 0.4023, 0.1426], ["Hf", 0.633, 0.7413, 0.5291], ["O", 0.8096, 0.7736, 0.4757], ["O", 0.7413, 0.7812, 0.699], ["O", 0.9497, 0.1968, 0.6944], ["O", 0.7882, 0.2738, 0.5515], ["O", 0.0416, 0.427, 0.7781], ["O", 0.2594, 0.7485, 0.0304], ["Hf", 0.3695, 0.6427, 0.3539], ["In", 0.3242, 0.879, 0.6177], ["O", 0.2679, 0.5167, 0.7328], ["O", 0.9793, 0.7674, 0.2842], ["O", 0.205, 0.2169, 0.4065], ["O", 0.5838, 0.9812, 0.1004], ["O", 0.8465, 0.5447, 0.5742], ["O", 0.5345, 0.0045, 0.8735], ["Hf", 0.5194, 0.046, 0.4862], ["O", 0.6751, 0.116, 0.3875], ["O", 0.3056, 0.4698, 0.4004], ["Hf", 0.4233, 0.6469, 0.0399], ["O", 0.0205, 0.5894, 0.0809], ["Hf", 0.6838, 0.0784, 0.9731], ["O", 0.5607, 0.6649, 0.3874], ["O", 0.5939, 0.2135, 0.0714], ["O", 0.8989, 0.0821, 0.3301], ["O", 0.9612, 0.3888, 0.0212], ["O", 0.0784, 0.6607, 0.8274], ["Hf", 0.6213, 0.3699, 0.9774], ["Hf", 0.9204, 0.2132, 0.0402], ["Hf", 0.4735, 0.3708, 0.4063], ["Hf", 0.1218, 0.7016, 0.1822], ["O", 0.0327, 0.7418, 0.5672], ["Hf", 0.4376, 0.1551, 0.8123], ["O", 0.4693, 0.5038, 0.2652], ["O", 0.7763, 0.2419, 0.9383], ["O", 0.1305, 0.3572, 0.228], ["O", 0.0706, 0.5197, 0.5417], ["O", 0.1081, 0.9694, 0.2977], ["O", 0.0016, 0.9028, 0.7947], ["Hf", 0.2648, 0.1609, 0.5686], ["O", 0.4349, 0.2066, 0.4778], ["Hf", 0.9751, 0.5341, 0.9101], ["O", 0.8096, 0.3834, 0.7429], ["O", 0.0556, 0.1129, 0.1268]]}, "structure_after_r2scan": {"lattice_angstrom": [[11.323, 0.237, 0.118], [0.237, 11.113, -0.181], [0.118, -0.181, 10.93]], "sites_fractional": [["O", 0.0677, 0.5613, 0.3281], ["O", 0.2268, 0.7673, 0.3266], ["O", 0.9764, 0.3269, 0.4282], ["O", 0.4734, 0.0104, 0.2826], ["O", 0.775, 0.8876, 0.2548], ["O", 0.6043, 0.4732, 0.8261], ["In", 0.6557, 0.5389, 0.2364], ["In", 0.6071, 0.918, 0.7379], ["Hf", 0.7773, 0.9679, 0.4361], ["O", 0.8515, 0.0423, 0.074], ["Hf", 0.1485, 0.3992, 0.4251], ["O", 0.6943, 0.4404, 0.0763], ["O", 0.3861, 0.1804, 0.9806], ["Hf", 0.7386, 0.5521, 0.7359], ["Hf", 0.2075, 0.147, 0.0064], ["O", 0.8883, 0.9834, 0.5786], ["Hf", 0.9429, 0.931, 0.2022], ["O", 0.7697, 0.9979, 0.8007], ["O", 0.4389, 0.6572, 0.8768], ["O", 0.2791, 0.587, 0.1778], ["Hf", 0.7827, 0.2521, 0.3718], ["Hf", 0.5951, 0.8521, 0.2235], ["Hf", 0.9688, 0.4514, 0.2057], ["O", 0.0345, 0.8324, 0.0721], ["O", 0.1712, 0.0242, 0.6118], ["O", 0.1929, 0.9978, 0.9025], ["Hf", 0.9365, 0.6447, 0.4437], ["O", 0.4385, 0.4648, 0.0282], ["O", 0.8358, 0.5503, 0.3029], ["O", 0.4211, 0.0698, 0.6465], ["Hf", 0.9465, 0.3727, 0.6233], ["O", 0.2944, 0.6829, 0.5342], ["O", 0.8819, 0.2866, 0.2153], ["O", 0.4967, 0.8385, 0.6127], ["In", 0.0581, 0.1584, 0.314], ["O", 0.222, 0.3491, 0.9913], ["Hf", 0.2171, 0.3638, 0.8011], ["O", 0.2499, 0.1816, 0.7728], ["O", 0.6099, 0.8878, 0.4137], ["Hf", 0.8874, 0.8515, 0.6865], ["O", 0.8309, 0.6176, 0.8719], ["O", 0.1831, 0.3228, 0.6042], ["O", 0.5901, 0.6036, 0.6432], ["Hf", 0.1457, 0.8242, 0.9156], ["Hf", 0.7723, 0.1797, 0.7145], ["Hf", 0.1583, 0.6461, 0.6633], ["Hf", 0.4681, 0.1171, 0.1349], ["O", 0.2294, 0.7967, 0.7459], ["O", 0.5945, 0.6923, 0.1224], ["O", 0.6106, 0.2256, 0.7937], ["Hf", 0.2913, 0.9311, 0.2792], ["O", 0.4567, 0.4481, 0.5579], ["Hf", 0.4533, 0.5192, 0.733], ["Hf", 0.0766, 0.0729, 0.7626], ["O", 0.4043, 0.3486, 0.791], ["O", 0.3003, 0.045, 0.135], ["O", 0.6503, 0.3735, 0.3539], ["O", 0.0567, 0.1942, 0.9072], ["O", 0.6604, 0.0398, 0.5927], ["O", 0.3372, 0.9787, 0.4524], ["O", 0.4123, 0.2733, 0.2233], ["O", 0.4173, 0.7899, 0.2266], ["Hf", 0.3083, 0.4075, 0.1538], ["Hf", 0.627, 0.7331, 0.5289], ["O", 0.7997, 0.7775, 0.484], ["O", 0.7288, 0.7687, 0.7089], ["O", 0.9613, 0.1947, 0.6904], ["O", 0.7922, 0.2615, 0.551], ["O", 0.0445, 0.4314, 0.7814], ["O", 0.2541, 0.7598, 0.0435], ["Hf", 0.365, 0.6416, 0.3539], ["In", 0.3115, 0.8714, 0.603], ["O", 0.2679, 0.5263, 0.7432], ["O", 0.9788, 0.7748, 0.3022], ["O", 0.2029, 0.2093, 0.4023], ["O", 0.6008, 0.9694, 0.0923], ["O", 0.8444, 0.5398, 0.5773], ["O", 0.5345, 0.017, 0.8775], ["Hf", 0.5165, 0.0479, 0.4719], ["O", 0.6676, 0.1183, 0.3783], ["O", 0.3035, 0.4611, 0.3772], ["Hf", 0.4213, 0.6567, 0.0515], ["O", 0.0283, 0.5847, 0.0921], ["Hf", 0.7048, 0.0602, 0.9707], ["O", 0.5485, 0.6628, 0.3881], ["O", 0.607, 0.2012, 0.0523], ["O", 0.8945, 0.0751, 0.3416], ["O", 0.9433, 0.3956, 0.0259], ["O", 0.0777, 0.6676, 0.8427], ["Hf", 0.5885, 0.3689, 0.9702], ["Hf", 0.9241, 0.2165, 0.035], ["Hf", 0.4744, 0.3708, 0.3986], ["Hf", 0.1188, 0.7054, 0.1924], ["O", 0.0091, 0.7416, 0.5956], ["Hf", 0.4465, 0.1644, 0.8048], ["O", 0.4713, 0.5025, 0.2573], ["O", 0.8018, 0.2032, 0.9075], ["O", 0.1362, 0.3634, 0.2297], ["O", 0.0686, 0.5199, 0.5517], ["O", 0.1121, 0.9718, 0.2804], ["O", 0.0035, 0.917, 0.8065], ["Hf", 0.2717, 0.1615, 0.563], ["O", 0.4306, 0.211, 0.4691], ["Hf", 0.9752, 0.5397, 0.9194], ["O", 0.8108, 0.3818, 0.7457], ["O", 0.0677, 0.1415, 0.1252]]}, "run_times": ["r²SCAN and HSE06 on the channel's crystal in our DFT code (4 atoms): 11 s on 16 vCPUs (Intel Xeon).", "melt, quench and vibrations of the glass with PET-MAD, 6 runs (106 atoms): 1,585 to 1,782 s each on 4 vCPUs (AMD EPYC, Intel Xeon).", "r²SCAN relaxation of the glass in our DFT code, 6 runs (106 atoms): 212 to 595 s each on 16 vCPUs (AMD EPYC).", "levels of the glass in our DFT code, once with HSE06 and twice with dielectric-dependent PBE0, 6 runs (106 atoms): 540 to 1,050 s each on 16 vCPUs (AMD EPYC).", "melt and quench of the insulator on the channel with PET-MAD, 10 runs (283 atoms): 709 to 3,453 s each on 16 vCPUs (AMD EPYC, Intel Xeon).", "r²SCAN relaxation of the stack in our DFT code, 10 runs (373 atoms): 553 to 808 s each on 16 vCPUs (AMD EPYC, Intel Xeon)."]}